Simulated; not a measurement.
{"defect": "a dangling bond on N, backed by three Si", "passivant": "F", "place": "5.1 Å into the amorphous Si₃N₄ from interface 1, Si(111) under Si₃N₄", "stack": "Si₃N₄ on Si(111)", "series": ["one dangling bond's passivants (at H134, a dangling bond on N, backed by three Si) in a stack of Si₃N₄ on Si(111), by the passivant", "F on the dangling bonds in a stack of Si₃N₄ on Si(111)"], "model": "The clean cell has 280 atoms and is 11.5 × 13.3 Å in the plane. It repeats 15 Å of Si and 12 Å of amorphous Si₃N₄, with no vacuum. In the plane the Si has r²SCAN's lattice constant (a = 5.444 Å). The film is one small network of about 2.8 g/cm³, which stands in for the glass. 15% of its atoms are H, which its band edges and permittivity leave out. The channel's atoms with one, two and three bonds to N number 11, 0 and 0 at interface 1, and 11, 0 and 0 at interface 2. The cell has one twofold N atom and one fourfold N atom. The cell is one of 48 networks that were annealed by switching bonds under a model of springs, with 25 H atoms on chosen sorts of site. The learned potential PET-MAD relaxed the lowest, and r²SCAN chose among eight for a low energy, a clean gap, a small field in the channel and a usual density. The cell was aged until 47 anneals and pushes with PET-MAD proposed nothing that r²SCAN put 0.01 eV lower. r²SCAN then relaxed its atoms and its period. A real interface has many local structures, and this is only one.", "method": "Plane-wave PAW DFT in our DFT code, with waves that fade out about a cutoff of 510 eV and end at 561, the one k-point (¼, ¼, ¼) and 0.01 eV of Gaussian smearing. The meta-GGA r²SCAN and the screened hybrid HSE06 each relaxed all the atoms, at a fixed lattice. The learned potential PET-MAD, which knows no charge, relaxed 12 starts of the bare defect and 40 with the passivant, and proposed their forms. Rough neutral single points, and then the relaxed states' orbitals, suggested which charges could be stable with the Fermi level between about -1.5 and 2.7 eV on HSE06's scale below. No charge past ±4 was tried, nor past ±2 in a cell that differs from the clean one only by an O atom or an added H. r²SCAN relaxed the likeliest forms, and any that were built by rule, with the charge 0 or −1 when bare and 0 with the passivant. In each charge that the passivated one held, it also relaxed any new form among the lowest two that another learned potential found from those forms and 32 or more distortions. For the passivated defect that search had two rounds, whose starts and forms are counted together, repeats included. The second had more and other distortions, and handed up to twice as many forms to r²SCAN. HSE06 relaxed the lowest of them, and further starts. Each charge's lowest state was then solved again with a free spin and a search for lower electronic states. A charge counts only if it stays at the defect, and its periodic images are removed by this study's own solution of Komsa and Pasquarello's model for layered dielectrics. The single points are only of the charges that HSE06 holds. So small a cell can't show a shallow level. A layer's band edges are calculated apart, in the same functional on a k-mesh, and lined up by the potential at its inner atoms. They are the bulk material's, and lack a thin layer's confinement, though a monolayer's are those of the lone sheet. A crystal's have r²SCAN's shift from spin–orbit coupling, which nothing else has, and a glass's lie in the tails of its bands. No energy has vibrations or temperature.", "known_errors": "Against 10 measured activation energies of H₂'s reaction with dangling bonds and of the H's loss, with zero-point terms, HSE06 was 0.35 eV off on average (16% of their size). That missed our marks, but beat predicting no change between like cases. The others' mean misses were: HISS 0.36 eV (17%), r²SCAN 0.39 eV (18%). At the Si and Ge of a channel, its barriers counted from H₂ in the gas were on average 0.33 eV too low (21%), and its energies to free an H atom 0.48 eV too high (18%). Some of the measured barriers count from H₂ dissolved in the oxide, which could move that first error by 0.1 eV (6%) either way. Those are all in Si, SiGe, SiC or SiO₂, and no other material's, passivant's or step's energy was checked. r²SCAN's anharmonic X–H stretches were on average 2.6% from 12 measured ones, some of them on free surfaces. That failed our check, as it did no better between like cases than predicting no change. Against 10 measured levels of dangling bonds at Si and SiC under SiO₂, HSE06 was 0.58 eV off on average (28% of the gap). That failed our check, as it did no better between like cases than predicting no change. On Si its +1/0 levels were on average 0.31 eV too low (28%), and its 0/−1 levels 0.13 eV too high (12%). On SiC those of a C adatom over a second-layer C, which may not be the measured centre, were 2.01 eV too high (62%). Against 46 measured levels of main-group defects in bulk crystals, placed in the middle of such stacks' channels, HSE06 gave a value for 43, and was 0.13 eV off on average (7% of the gap). That missed our marks, but beat predicting no change between like cases. Against 24 measured levels of transition metals placed likewise, HSE06 was 0.18 eV off on average (13% of the gap). That passed our check. Against 9 measured levels in insulators, which are less surely assigned, HSE06 gave a value for 7, and was 0.54 eV off on average (8% of the insulator's calculated gap), mostly too low. That missed our marks, but beat predicting no change between like cases. Against 36 measured valence offsets at insulators, HSE06 was 0.73 eV off on average (36% of their size), mostly too low. That missed our marks, but beat predicting no change between like cases. HSE06's isotropic hyperfine couplings were a median of 22% from 9 measured ones. That missed our marks, but beat predicting no change between like cases. This stack's HSE06 barrier for holes from Si into amorphous Si₃N₄, as a mean over its interfaces, is 0.50 eV (26%) under the median of 5 laboratories' measurements. This stack's HSE06 barrier for electrons from the valence edge of Si into amorphous Si₃N₄, as a mean over its interfaces, is 0.13 eV (4%) under one laboratory's measurement. At the nitride's K centre (a dangling bond on Si with three N behind it), HSE06 had the neutral's spin on that Si, as measured, at 6 of 6 sites, and the measured negative U at 2 of 6 sites (with no value at 1). The mean of its two levels was 1.22 eV too low (27% of the gap). This is no independent check. A 4×4 k-mesh moved r²SCAN's formation energies of seven defects by up to 0.03 eV (about 1%) in a stack on Si that is 12 Å wide, and a Si vacancy's by 0.18 eV (about 5%) in one of 11 Å. The search for forms had one round unless the method says two, and it can miss a lower one, above all in a glass. After one round, a harder search put some charge over 0.1 eV lower in r²SCAN in 18 of 70 random defects, by 0.55 eV on average (19% of those formation energies) and up to 1.3. After two, a third round did so in 8 of 50 others, by 0.47 eV on average (23% of those formation energies) and up to 1.0. A state with fewer than two unpaired electrons had our DFT code's light search for lower electronic states, and its standard one lowered none of 180 such states. In 139 defects, VASP's r²SCAN levels on the same structures differed by 0.02 eV on average (0.8% of the first layer's HSE06 gap). In 73 cases drawn at random, a wider search from another seed found a passivated form over 0.1 eV lower in r²SCAN for 21, by up to 3.44 eV (74% of its binding energy). In 69 cases, VASP's r²SCAN binding energy on the same structures differed by 0.03 eV on average (0.5%).", "notes": ["The stack was built round an H atom at this site, so a larger passivant may have less room than one that was there as the insulator grew.", "In each charge the search preferred forms in which the passivant stays as a cap on that atom. One with other bonds can be lower.", "The lone interstitial: In HSE06's charge −1 it brings the new bonds Si188–F281 and Si203–F281.", "Bare: None of the other charges that were tried gave HSE06 a deep level in that range. This cell can't show a shallow level.", "Bare: The defect may have further levels in its own layer's wider gap, since a charge whose orbital lies in the bands of Si can't be kept on it here.", "With the passivant: No other charge was run, as no form had an orbital at the defect that could take one in that range. This cell can't show a shallow level.", "With the passivant: The defect may have further levels in its own layer's wider gap, since a charge whose orbital lies in the bands of Si can't be kept on it here.", "The interstitial F that some binding energies count from isn't at the named place in every charge. In HSE06 its charge −1 lies 2.8 Å into the amorphous Si₃N₄."], "conventions": "Edges, levels and orbitals count from each functional's own valence edge of Si, where that layer comes nearest to the bare defect, though a lone interstitial inside that layer counts from the edge at its own place. A built-in field makes that edge vary with depth, which moves any energy that changes the charge. A binding energy is what it takes to remove the passivant, and a reaction energy is negative where passivation gives energy off. An energy at an edge or at mid-gap has the Fermi level there in Si, and each defect in its lowest held charge. Atoms keep their numbers in the clean stack, added ones follow those, and z runs across the layers. Each near atom is at its periodic image nearest the defect, so a bond may cross the cell's edge. An IAO charge is an atom's charge in our DFT code's intrinsic atomic orbitals.", "band_edges_eV": {"HSE06": {"Si": {"valence": 0.0, "conduction": 1.13}, "amorphous Si₃N₄": {"valence": -1.46, "conduction": 2.98}}, "HISS": {"Si": {"valence": 0.0, "conduction": 1.41}, "amorphous Si₃N₄": {"valence": -1.75, "conduction": 3.52}}, "TASK": {"Si": {"valence": 0.0, "conduction": 1.0}, "amorphous Si₃N₄": {"valence": -1.36, "conduction": 3.16}}, "r²SCAN": {"Si": {"valence": 0.0, "conduction": 0.76}, "amorphous Si₃N₄": {"valence": -1.12, "conduction": 2.43}}, "G₀W₀ from HSE06, in the bulk crystal, on HSE06's scale, with no like correction to the defect's levels": {"known_error": "G₀W₀'s edges aren't shown to be better than the hybrids'. It has no vertex terms or vibrations, its gap of Si is 1.41 eV, or 26% over the 1.12 measured at room temperature, and a start from r²SCAN made seven crystals' gaps 6 to 15% narrower.", "Si": {"valence": -0.55, "conduction": 0.86}}}, "binding_energy_eV": {"against a free F atom": {"at the valence edge": {"HSE06": 0.7, "HISS": 0.75, "r²SCAN": 0.59}, "at mid-gap": {"HSE06": 0.14, "HISS": 0.05, "r²SCAN": 0.21}, "at the conduction edge": {"HSE06": -0.42, "HISS": -0.65, "r²SCAN": -0.17}}, "against interstitial F, as found at one place 5.2 Å into the amorphous Si₃N₄": {"at the valence edge, where HSE06 gives that the charge −1": {"HSE06": -1.78, "r²SCAN": -2.43}, "at mid-gap, where HSE06 gives that the charge −1": {"HSE06": -2.9, "r²SCAN": -3.19}, "at the conduction edge, where HSE06 gives that the charge −1": {"HSE06": -4.03, "r²SCAN": -3.95}}}, "reaction_energy_at_mid-gap_eV": {"exchanging atoms with F₂ molecules": {"HSE06": 0.64, "HISS": 0.6, "r²SCAN": 0.65}, "from HF, giving off 1/2 H₂": {"HSE06": 3.54, "HISS": 3.64, "r²SCAN": 3.46}}, "effect on the gap of Si": {"bare, it has the charge −1 across the gap, as a fixed charge or an ionised acceptor; with the passivant, it is neutral across the gap": ["HSE06", "HISS", "r²SCAN"]}, "lowest_held_charges_as_the_Fermi_level_rises_through_that_gap": {"bare": {"HSE06": ["−1"], "HISS": ["−1"], "TASK": ["−1"], "r²SCAN": ["−1"]}, "passivated": {"HSE06": ["0"], "HISS": ["0"], "r²SCAN": ["0"]}}, "charge_transition_levels_eV": {"bare": "No deep level was found.", "passivated": "No deep level was found."}, "agreement_of_the_functionals": {"spread_of_the_binding_energy_at_mid-gap": "0.16 eV, or 114% of HSE06's binding energy", "all_give_the_reaction_with_the_elements_one_sign": true, "all_give_one_effect_on_the_gap": true}, "bare_at_mid-gap_in_HSE06": [{"charge": "−1", "net_spin_moment_mu_B": 0, "atoms": [{"atom": "N133", "bonds_angstrom": {"Si123": 1.718, "Si204": 1.773, "Si207": 1.787}, "bond_angles_degrees": [82.4, 107.3, 123.1], "iao_charge": -1.11, "iao_charge_in_the_clean_stack": -0.91}], "largest_move_of_a_host_atom_angstrom": {"within 5 Å": 0.18, "beyond": 0.06}, "included_correction_for_periodic_images_eV": 0.12}], "passivated_in_HSE06": [{"charge": "0", "net_spin_moment_mu_B": 0, "atoms": [{"atom": "F281", "bonds_angstrom": {"N133": 1.402}, "iao_charge": -0.21}, {"atom": "N133", "bonds_angstrom": {"F281": 1.402, "Si123": 1.831, "Si204": 1.883, "Si207": 1.909}, "bond_angles_degrees": [81.5, 100.9, 107.1, 114.3, 126.6, 128.3], "iao_charge": -0.48, "iao_charge_in_the_clean_stack": -0.91}], "new_bonds_angstrom": {"N133–F281": 1.4}, "largest_move_of_a_host_atom_angstrom": {"within 5 Å": 0.23, "beyond": 0.11}, "included_correction_for_periodic_images_eV": 0.0, "near_atoms_angstrom": {"F281": [0.55, -0.1, 0.43], "N133": [-0.55, 0.1, -0.43], "Si123": [0.23, -0.16, -2.06], "Si204": [-2.16, -0.62, 0.22], "Si207": [-1.63, 1.66, -0.56], "H164": [1.13, -2.12, -1.41], "N234": [1.37, 2.51, -0.23], "N163": [0.57, -1.79, -2.19], "N274": [0.67, 1.09, 2.63], "N260": [1.83, 0.55, -2.26], "N243": [-2.83, 0.51, -0.86], "H124": [-0.9, 0.28, -2.86], "N279": [-1.71, 2.3, 0.99], "N245": [-2.39, -0.28, 1.9], "Si193": [1.24, 2.42, 1.57], "N248": [0.33, -3.09, 0.7], "N258": [-2.37, -2.22, 0.04], "N240": [1.79, -1.45, 2.37], "N275": [-1.11, 2.75, -1.71]}}], "run_times": ["r²SCAN relaxation in our DFT code, 4 runs (279 to 280 atoms): 68 to 380 s each on 16 vCPUs (AMD EPYC, Intel Xeon).", "search of the defect's forms with the learned potential PET-MAD, 5 runs (279 to 281 atoms): 263 to 1,202 s each on 16 vCPUs (AMD EPYC, Intel Xeon).", "r²SCAN single point with a search for lower states in our DFT code, 2 runs (279 to 280 atoms): 126 to 153 s each on 16 vCPUs (AMD EPYC, Intel Xeon).", "r²SCAN rough single points on the proposed forms in our DFT code, 9 runs (279 to 281 atoms): 31 to 420 s each on 16 vCPUs (AMD EPYC, Intel Xeon, Intel Xeon 6975P-C, Intel Xeon Platinum 8488C).", "HSE06 relaxation in our DFT code, 4 runs (279 to 280 atoms): 313 to 1,099 s each on 16 vCPUs (AMD EPYC).", "HSE06 single point with a search for lower states in our DFT code, 2 runs (279 to 280 atoms): 30 to 31 s each on one H200.", "HISS single point with a search for lower states in our DFT code, 2 runs (279 to 280 atoms): 46 to 64 s each on one H200.", "TASK single point with a search for lower states in our DFT code, 2 runs (279 to 280 atoms): 109 to 195 s each on 16 vCPUs (AMD EPYC, Intel Xeon).", "r²SCAN relaxation in our DFT code, 15 runs (280 to 281 atoms): 13 to 26 s each on one H100.", "relaxations with a learned potential, and not DFT, 5 runs (280 to 281 atoms): 8 to 16 s each on one shared H100.", "r²SCAN single point with a search for lower states in our DFT code, 3 runs (280 to 281 atoms): 11 to 12 s each on one H100.", "HSE06 relaxation in our DFT code, 3 runs (280 to 281 atoms): 18 to 19 s each on one H100.", "HSE06 single point with a search for lower states in our DFT code, 3 runs (280 to 281 atoms): 33 s each on one H100.", "HISS single point with a search for lower states in our DFT code (280 atoms): 50 s on one H100."]}